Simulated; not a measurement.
{"formula": "FeAsTe", "space_group": "P2_1", "property": "effective masses", "method": {"name": "r²SCAN without spin–orbit coupling or phonons, as the bare bands' conductivity masses, averaged over each edge's carriers at 300 K", "program": "The DFT code and BoltzTraP2 26.3.1", "known_error": "We have no test on the edges of a gap that may lie between d levels, whose masses depend strongly on the functional."}, "notes": ["A carrier's mass is the harmonic mean over directions.", "The distance to the next band is the least at one k-point, among the states within 0.1 eV of the edge.", "Spin–orbit coupling on its heavy atoms can change the masses markedly.", "Coordinates of k are in the reciprocal axes of the conventional cell."], "caution": "Some of these results are doubtful; see the notes after them.", "values": {"electron_mass_mₑ": 2.9, "electron_masses_by_direction_mₑ": {"at 3° from the normal to the bc plane": 2.2, "at 3° from c": 3.2, "along b": 3.7}, "electron_density_of_states_mass_mₑ": 6.3, "effective_density_of_conduction_states_at_300_K_per_cm3": 3.9e+20, "conduction_bottom_at": "Γ", "distance_to_the_next_conduction_band_eV": 0.0, "hole_mass_mₑ": 2.9, "hole_masses_by_direction_mₑ": {"along b": 1.9, "at 6° from a": 2.8, "at 6° from the normal to the ab plane": 6.2}, "hole_density_of_states_mass_mₑ": 4.5, "effective_density_of_valence_states_at_300_K_per_cm3": 2.4e+20, "valence_top_at": "zone-boundary point k = (0.5, 0, 0)", "distance_to_the_next_valence_band_eV": 0.08}, "structure": {"cell": {"a": 6.184, "b": 6.108, "c": 6.241, "beta": 113.7}, "sites": [["Fe", "2a", 0.2188, 0, 0.4703], ["Fe", "2a", 0.2324, 0.5022, 0.953], ["As", "2a", 0.1463, 0.6516, 0.5842], ["As", "2a", 0.3545, 0.1451, 0.871], ["Te", "2a", 0.1577, 0.871, 0.0768], ["Te", "2a", 0.3511, 0.3747, 0.3798]], "relaxed_in": "r²SCAN", "starting_structure": "a calculated one from the Alexandria database"}, "ground_state": {"method": "r²SCAN", "program": "dft", "energy_above_hull_meV_per_atom": 78, "magnetic_order": "none"}, "notes_on_the_results": {"notes": ["HSE06 puts the conduction bottom near k = (0, 0, 0.25), so the electrons' masses may differ from these.", "HSE06 puts the valence top near k = (0.33, 0, −0.33), so the holes' masses may differ from these.", "The remaining notes are on the crystal's structure and ground state.", "The crystal lies 78 meV per atom above another structure of this formula, one from the Materials Project in space group P2_1/c.", "Without spin–orbit coupling, a narrow gap in r²SCAN of a compound of Sb, Te, Hg or Tl can be too wide as well as too narrow."]}, "run_times": {"this_property": ["r²SCAN single point with band energies, 5 runs (12 atoms, 5×5×5 k-mesh): from 13 s (bands at 75 k-points) to 35 s (bands at 320 k-points) on 16 vCPUs (AMD EPYC), summing to 2.4 min.", "r²SCAN single point with band energies, 2 runs (12 atoms, 5×5×5 k-mesh): 27 s (bands at 1 k-point) and 45 s (bands at 41 k-points) on 4 vCPUs (AMD EPYC).", "BoltzTraP2, band interpolation and Boltzmann transport (12 atoms, 10 bands, 632 irreducible k-points): 26 s on 4 vCPUs (AMD EPYC).", "Together these used 44 vCPU-minutes."]}}